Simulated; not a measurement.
{"material": "amorphous Si₄₃Al₃₄B₂₃ oxide", "family": "silicate glasses and oxynitrides", "design": {"base": "Si", "second": "Al", "second_percent": 34, "third": "B", "third_percent": 23, "fourth": null, "fourth_percent": 0, "nitrogen": 0}, "nominal_atomic_percent": {"Al": 12.52, "B": 8.47, "O": 63.17, "Si": 15.84}, "method": "One cell of this glass, which learned potentials quenched from the melt and DFT then relaxed. One cell's values scatter about the glass's. Springs kept the hot anions from pairing. So fast a quench leaves more disorder than a real glass has, and the composition may really crystallise or unmix. VASP then calculated the cells in r²SCAN+rVV10 at one k-point, without spin. A cell counts as relaxed if no force is over 0.15 eV/Å. A learned potential proposes how the ions follow a strain or a field, and directions in which it slides are pinned. That can leave one cell's modulus a fifth too high. The moduli are Voigt's averages, an upper bound. Neighbours are counted within 1.32 times the cation's usual distance to its three nearest anions, and their means are over the cations. The mean bond length averages each kind of bond's median. The formation energy is from the elements' crystals and molecules, whose runs had their own cutoff and k-meshes, with no correction. The electrons' responses are plain r²SCAN's. The spectrum is of independent electrons on a finer mesh, with the empty bands raised by HSE06's shift. Tauc's line is fitted where α is 30,000 to 200,000 per cm, and no gap is given where it ends well below the cells' lowest transitions. The index is at 633 nm, from ε∞ in a finite field, with that spectrum's dispersion.", "check_against_measurements": {"summary": "Against measurements on dense films and bulk glasses of oxides and oxynitrides, this method's mean error, and its root-mean-square error in a change, were: density 1% low and 5% (45 cases); Young's modulus 18% low and 21% (29 cases); index 1% high and 3% (34 cases); dielectric constant κ 3% low and 37% (76 cases); Tauc gap 13% low and 23% (31 cases, and 1 with no value). Over amorphous materials of all sorts, they were 1% high and 2% for 50 bond lengths, and 1% high and 13% for 53 coordination numbers. No formation energy or thermal conductivity was compared.", "properties": {"density": {"bar": "met", "least_change_taken_as_resolved": "12%"}, "Young's modulus": {"bar": "missed, with an error in a change of 21% (23% among films), against a bar of 11% and 64% for predicting no change", "least_change_taken_as_resolved": "26%"}, "refractive index": {"bar": "missed, with an error in a change of 4.1% among films, against a bar of 3.5% and 19% for predicting no change", "least_change_taken_as_resolved": "7%"}, "dielectric constant κ": {"bar": "missed, with an error in a change of 37% (45% among films), against a bar of 15% and 90% for predicting no change", "least_change_taken_as_resolved": "57%"}, "Tauc gap": {"bar": "missed, with an error in a change of 23%, against a bar of 9% and 39% for predicting no change", "least_change_taken_as_resolved": "26%"}, "mean bond length": {"bar": "missed, with an error in a change of 2.7% among films, against a bar of 2% and 22% for predicting no change", "least_change_taken_as_resolved": "4%"}, "mean coordination number": {"bar": "missed, with an error in a change of 13% (15% among films), against a bar of 10% and 69% for predicting no change", "least_change_taken_as_resolved": "17%"}}}, "atoms_in_the_cell": {"Al": 13, "B": 9, "O": 65, "Si": 16}, "density_g_per_cm3": 2.392, "youngs_modulus_gpa": 74.417, "mean_coordination": 3.895, "mean_bond_length_angstrom": 1.635, "formation_energy_ev_per_atom": -2.903, "bulk_modulus_gpa": 41.38, "shear_modulus_gpa": 31.0, "failures": [], "structure_from_the_learned_potential": {"cubic_cell_side_angstrom": 11.067, "positions_angstrom": {"Al": [[10.459, 6.72, 9.611], [8.049, 10.343, 4.492], [7.989, 8.933, 1.87], [0.652, 4.419, 0.268], [10.187, 3.999, 3.072], [7.484, 2.212, 8.623], [7.259, 1.738, 0.181], [3.491, 1.093, 1.158], [8.292, 7.106, 4.099], [9.913, 0.524, 3.003], [9.179, 10.681, 10.533], [10.497, 6.871, 1.882], [3.668, 9.898, 2.542]], "B": [[5.239, 0.328, 4.397], [10.902, 6.255, 4.244], [3.271, 0.931, 7.552], [5.829, 6.911, 10.683], [6.207, 8.99, 5.23], [1.057, 10.457, 2.223], [3.004, 9.517, 6.866], [5.954, 10.577, 1.489], [0.961, 4.125, 5.354]], "O": [[8.656, 6.938, 9.382], [8.755, 10.219, 2.881], [10.313, 2.3, 2.59], [2.126, 1.689, 7.427], [4.814, 6.054, 10.95], [10.775, 0.769, 6.835], [8.631, 3.454, 9.146], [0.522, 2.864, 5.584], [9.108, 0.77, 4.701], [8.243, 1.54, 7.184], [3.452, 1.762, 10.68], [3.006, 6.477, 9.123], [0.588, 7.441, 8.638], [6.008, 3.748, 3.034], [0.438, 6.971, 3.302], [7.555, 8.63, 4.59], [9.693, 5.361, 7.714], [6.328, 9.035, 6.655], [10.774, 7.447, 0.186], [4.146, 10.835, 3.894], [3.754, 3.761, 4.429], [6.035, 2.267, 10.118], [6.316, 10.576, 4.801], [7.022, 7.086, 0.316], [2.764, 8.938, 8.076], [4.594, 10.702, 1.214], [10.686, 9.887, 10.099], [2.26, 5.011, 0.108], [5.964, 7.787, 9.587], [6.301, 9.37, 1.989], [3.114, 8.389, 3.083], [2.835, 8.79, 5.729], [9.755, 6.5, 4.863], [8.139, 0.888, 9.894], [4.034, 3.997, 9.471], [6.959, 5.607, 7.615], [7.909, 9.297, 8.843], [8.298, 9.215, 0.12], [4.276, 1.428, 8.302], [1.977, 8.578, 10.491], [0.259, 4.794, 4.323], [4.614, 4.928, 6.633], [6.775, 0.561, 1.33], [0.045, 3.092, 8.124], [5.422, 1.671, 4.465], [0.499, 9.392, 1.529], [3.378, 10.835, 6.837], [9.818, 0.544, 0.942], [6.856, 4.011, 5.506], [8.916, 7.51, 2.425], [10.736, 4.996, 9.923], [0.444, 11.002, 3.259], [6.937, 6.088, 3.96], [6.186, 3.114, 7.836], [3.917, 2.27, 2.306], [3.414, 6.387, 4.743], [8.525, 7.621, 6.926], [1.972, 4.698, 6.033], [8.493, 2.815, 0.776], [8.707, 10.153, 6.373], [8.601, 4.155, 3.56], [5.18, 8.307, 4.684], [2.305, 10.899, 1.786], [0.156, 2.759, 0.183], [10.701, 5.047, 1.663]], "Si": [[7.535, 8.145, 10.081], [3.516, 5.357, 10.199], [2.116, 7.822, 9.019], [0.648, 2.074, 7.02], [7.099, 4.5, 3.978], [4.751, 2.843, 3.529], [6.126, 4.368, 6.892], [9.948, 2.177, 0.94], [4.457, 2.42, 9.607], [8.366, 6.293, 7.805], [3.617, 7.975, 4.559], [9.24, 0.681, 6.357], [0.513, 8.957, 11.039], [7.81, 9.051, 7.25], [3.503, 4.966, 5.467], [10.002, 4.072, 8.724]]}}, "structure_relaxed_by_dft": {"cubic_cell_side_angstrom": 11.038, "positions_angstrom": {"Al": [[10.433, 6.694, 9.583], [8.026, 10.314, 4.48], [7.959, 8.89, 1.874], [0.651, 4.408, 0.266], [10.17, 3.989, 3.067], [7.454, 2.203, 8.608], [7.246, 1.75, 0.192], [3.466, 1.097, 1.127], [8.288, 7.086, 4.103], [9.884, 0.517, 2.998], [9.159, 10.656, 10.507], [10.489, 6.86, 1.875], [3.648, 9.879, 2.506]], "B": [[5.213, 0.325, 4.385], [10.897, 6.253, 4.248], [3.279, 0.919, 7.522], [5.818, 6.886, 10.697], [6.18, 8.96, 5.214], [1.046, 10.426, 2.222], [2.986, 9.492, 6.807], [5.938, 10.56, 1.477], [0.957, 4.105, 5.349]], "O": [[8.635, 6.918, 9.368], [8.723, 10.191, 2.869], [10.305, 2.291, 2.595], [2.128, 1.675, 7.431], [4.801, 6.029, 10.958], [10.749, 0.745, 6.831], [8.598, 3.446, 9.132], [0.533, 2.836, 5.57], [9.084, 0.773, 4.688], [8.218, 1.541, 7.171], [3.423, 1.775, 10.624], [3.026, 6.471, 9.09], [0.589, 7.407, 8.602], [5.988, 3.742, 3.022], [0.461, 6.961, 3.295], [7.535, 8.604, 4.577], [9.667, 5.346, 7.688], [6.295, 9.011, 6.642], [10.754, 7.425, 0.177], [4.131, 10.79, 3.87], [3.722, 3.751, 4.416], [6.02, 2.264, 10.101], [6.293, 10.551, 4.792], [7.015, 7.078, 0.362], [2.749, 8.911, 8.018], [4.576, 10.686, 1.187], [10.662, 9.872, 10.055], [2.251, 5.007, 0.101], [5.95, 7.761, 9.589], [6.276, 9.346, 1.976], [3.113, 8.357, 3.026], [2.799, 8.771, 5.667], [9.755, 6.513, 4.875], [8.121, 0.892, 9.876], [4.037, 4.0, 9.428], [6.932, 5.598, 7.602], [7.882, 9.281, 8.834], [8.29, 9.195, 0.133], [4.291, 1.406, 8.271], [1.984, 8.561, 10.449], [0.257, 4.778, 4.323], [4.593, 4.926, 6.615], [6.756, 0.58, 1.341], [0.04, 3.074, 8.102], [5.384, 1.671, 4.459], [0.5, 9.36, 1.518], [3.379, 10.805, 6.786], [9.8, 0.536, 0.95], [6.832, 3.995, 5.497], [8.912, 7.486, 2.43], [10.701, 4.975, 9.9], [0.436, 10.949, 3.272], [6.927, 6.076, 3.958], [6.155, 3.103, 7.823], [3.903, 2.261, 2.287], [3.384, 6.364, 4.71], [8.498, 7.608, 6.916], [1.957, 4.688, 6.041], [8.484, 2.817, 0.789], [8.671, 10.13, 6.359], [8.588, 4.139, 3.568], [5.159, 8.268, 4.666], [2.285, 10.887, 1.767], [0.176, 2.742, 0.181], [10.681, 5.035, 1.662]], "Si": [[7.521, 8.125, 10.075], [3.515, 5.349, 10.175], [2.118, 7.802, 8.975], [0.654, 2.05, 7.009], [7.082, 4.486, 3.971], [4.724, 2.843, 3.514], [6.099, 4.361, 6.88], [9.936, 2.17, 0.946], [4.454, 2.422, 9.562], [8.34, 6.278, 7.79], [3.596, 7.949, 4.513], [9.214, 0.681, 6.344], [0.516, 8.935, 10.996], [7.776, 9.034, 7.243], [3.478, 4.958, 5.456], [9.969, 4.056, 8.701]]}}, "run_times": ["melt and quench on the learned potential PET-MAD-S 1.6 (with VASP's single points, to correct its pressure), 6 runs (98 to 103 atoms): 6,597 to 8,517 s each on 4 vCPUs (AMD EPYC).", "r²SCAN+rVV10 relaxation in VASP, 6 runs (98 to 103 atoms): 211 to 721 s each on 16 vCPUs (AMD EPYC, Intel Xeon).", "r²SCAN response to a field in VASP, 4 runs (98 to 103 atoms): 1,312 to 2,257 s each on 16 vCPUs (AMD EPYC).", "r²SCAN response to a field in VASP (again, by damped steps, as the Born charges had missed their sum rule), 2 runs (98 to 103 atoms): 986 to 1,503 s each on 16 vCPUs (Intel Xeon).", "r²SCAN+rVV10 force constants in VASP, 4 runs (98 to 103 atoms): 525 to 1,121 s each on 16 vCPUs (AMD EPYC, Intel Xeon).", "r²SCAN+rVV10 elastic constants in VASP, 6 runs (98 to 103 atoms): 808 to 967 s each on 16 vCPUs (AMD EPYC, Intel Xeon).", "HSE06 levels in VASP, 4 runs (98 to 103 atoms): 138 to 251 s each on 16 vCPUs (AMD EPYC).", "r²SCAN optical spectrum in VASP, 4 runs (98 to 103 atoms): 638 to 827 s each on 16 vCPUs (AMD EPYC)."]}